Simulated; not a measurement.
{"formula": "Pr(SO4)(OH)", "space_group": "P2_1/c", "property": "lattice thermal conductivity", "of": {"temperature_K": 300}, "method": {"name": "the phonons' Boltzmann equation with three-phonon, four-phonon and isotope scattering, and wave-like tunnelling between branches, on forces from r²SCAN", "program": "Our DFT code, and phono3py 4.13, with our own scripts for the force constants, the four-phonon rates and the isotopes' scattering", "known_error": "In our test of r²SCAN near 300 K on 44 crystals that are bonded in three dimensions, it lay typically 13% above single crystals' measured values and 50% above polycrystals', and one in ten was off by a factor of 2. None of those was a metal or a magnet, or held hydrogen. Our first tests had four-phonon rates from the quartic constants alone. With this record's method, on r²SCAN's or r²SCAN+rVV10's forces from our DFT code, 68 crystals' conductivities near 300 K lay a median of 12% above their measured values, and missed them by a factor of 1.3 on average. Most of those have no molecular ion."}, "notes": ["The conductivity is a mean over directions, for the perfect lattice as it is at 0 K, whether or not that survives to this temperature.", "The force constants were fitted to the forces in 70 randomly displaced supercells, with Born charges found by perturbation theory in our DFT code with r²SCAN.", "The strongest bonds set the cubic forces' share, which says little of a loosely held atom.", "The carriers' medians are weighted by the heat that each mode carries, and that of the free path needn't be the product of the other two. These medians follow whichever modes still carry the heat, so more scattering can raise them.", "Branches are counted from the lowest at each wavevector.", "The phonons' mesh has 189 wavevectors, and a listed mode's share of the heat is that of all its equivalent wavevectors together. The modes nearest Γ also stand for the longer waves that the mesh misses, so their shares, and those of the lowest frequencies, depend on the mesh.", "Tunnelling between branches is in the conductivity, and is left out of the shares of the heat and of the medians.", "The 4f levels of Pr, which scatter phonons and hold heat in a real crystal, are left out.", "Hydrogen's zero-point motion is large, and its effect on the force constants is left out. In our test, r²SCAN gave LiH 1.5 times its measured conductivity, and NaH 3 times a pressed pellet's.", "Wavevectors q are in the reciprocal axes of the conventional cell.", "Our tests of these vibrations against measurement had no crystal with a partly filled 4f shell in the core.", "The remaining notes are on the crystal's structure and ground state.", "Pr is calculated as trivalent, with its 4f electrons held in the core, so their moment and levels are left out. Its PAW file is pslibrary's, regenerated with an added f projector that was set by agreement with VASP.", "Pr's filled 4f level can really lie above the anions' bands, and narrow the gap greatly.", "The gap in r²SCAN is usually too narrow, unless a real 4f level lies inside it."], "caution": "Some of these results are doubtful; see the notes after them.", "structure": {"cell": {"a": 4.52, "b": 12.578, "c": 7.091, "beta": 111.38}, "sites": [["Pr", "4e", 0.1636, 0.0653, 0.3017], ["H", "4e", 0.2096, 0.6542, 0.972], ["S", "4e", 0.4031, 0.1448, 0.8857], ["O", "4e", 0.198, 0.0688, 0.9482], ["O", "4e", 0.2254, 0.2438, 0.816], ["O", "4e", 0.2368, 0.586, 0.0402], ["O", "4e", 0.3055, 0.6653, 0.441], ["O", "4e", 0.4696, 0.0953, 0.7162]], "relaxed_in": "r²SCAN", "starting_structure": "a measured one from the Crystallography Open Database"}, "values": {"conductivity_W_per_m_K": 2.3, "conductivity_by_axis_W_per_m_K": {"a": 3.0, "b": 1.9, "c": 2.3}, "principal_conductivities_W_per_m_K": [1.9, 2.2, 3.0], "isotopically_pure_conductivity_W_per_m_K": 2.4, "conductivity_in_100_nm_grains_W_per_m_K": 1.9, "conductivity_by_axis_within_one_100_nm_grain_W_per_m_K": {"a": 2.4, "b": 1.6, "c": 1.9}, "frequency_below_which_heat_is_carried_in_100_nm_grains_cm-1": {"50%": 61, "90%": 179}, "percent_of_heat_by_the_lowest_three_branches_in_100_nm_grains": 48, "lattice_thermal_diffusivity_mm2_per_s": 1.1, "isochoric_heat_capacity_MJ_per_m3_K": 2.23, "heat_carriers": {"median_free_path_nm": 16, "median_speed_km_per_s": 2.8, "median_lifetime_ps": 5.2, "percent_of_heat_capacity_that_carries_half_the_heat": 0.87}, "frequency_below_which_heat_is_carried_cm-1": {"50%": 55, "90%": 165}, "percent_of_heat_by_frequency_cm-1": {"0 to 50": 36, "50 to 100": 41, "100 to 150": 10, "150 to 200": 6, "200 to 250": 1, "250 to 300": 0, "over 300": 5}, "percent_of_heat_by_branch": {"1": 22, "2": 17, "3": 14, "4": 12, "5": 10, "6": 2, "7 to 96": 24}, "modes_that_carry_the_most_heat": [{"branch": 4, "at": "q = (1/9, 0, 0)", "equivalent_wavevectors": 2, "frequency_cm-1": 51, "speed_km_per_s": 5.5, "lifetime_ps": 10, "percent_of_heat": 3.3}, {"branch": 1, "at": "q = (1/9, 1/3, 0)", "equivalent_wavevectors": 4, "frequency_cm-1": 31, "speed_km_per_s": 3.7, "lifetime_ps": 11, "percent_of_heat": 2.9}, {"branch": 4, "at": "q = (0, 1/3, 0)", "equivalent_wavevectors": 2, "frequency_cm-1": 52, "speed_km_per_s": 5.4, "lifetime_ps": 7.4, "percent_of_heat": 2.7}, {"branch": 5, "at": "q = (0, 1/3, 1/7)", "equivalent_wavevectors": 4, "frequency_cm-1": 61, "speed_km_per_s": 4.9, "lifetime_ps": 5.7, "percent_of_heat": 2.5}, {"branch": 1, "at": "q = (0, 0, 1/7)", "equivalent_wavevectors": 2, "frequency_cm-1": 20, "speed_km_per_s": 3.0, "lifetime_ps": 32, "percent_of_heat": 2.5}, {"branch": 2, "at": "q = (1/9, 0, −1/7)", "equivalent_wavevectors": 2, "frequency_cm-1": 26, "speed_km_per_s": 3.8, "lifetime_ps": 16, "percent_of_heat": 2.4}, {"branch": 1, "at": "q = (1/9, 0, 0)", "equivalent_wavevectors": 2, "frequency_cm-1": 26, "speed_km_per_s": 4.0, "lifetime_ps": 14, "percent_of_heat": 2.3}, {"branch": 5, "at": "q = (1/9, 1/3, 0)", "equivalent_wavevectors": 4, "frequency_cm-1": 67, "speed_km_per_s": 4.5, "lifetime_ps": 5.6, "percent_of_heat": 2.1}], "heat_capacity_weighted_anharmonic_linewidth_percent_of_frequency": 2.0, "cubic_forces_at_classical_thermal_displacements_percent_of_harmonic": 14, "four_phonon_percent_of_heat_carrying_phonons_scattering": 9, "tunnelling_percent_of_conductivity": 13}, "ground_state": {"method": "r²SCAN", "program": "our DFT code", "energy_above_hull_meV_per_atom": 0, "magnetic_order_without_4f_moments": "none"}, "notes_on_the_results": {"notes": ["The isotopes' scattering is by Tamura's formula, with each atom's density of modes from our own sum over 10,416 wavevectors, in place of phono3py's widths.", "The four-phonon rates are our own sum of the golden rule. Beside the quartic constants, their amplitude has the cubic ones in second order, which cancel much of the quartic term where stiff bonds swing.", "Resonances, which the three-phonon rates already count, are subtracted from the four-phonon ones, and a rate that then falls below zero is set to zero.", "The direction of the lowest principal value lies along b.", "The conductivity along b may not be converged, since the mesh of phonons has no more wavevectors along b than the coarser one that checks it.", "The conductivity would be 9% higher without four-phonon scattering, and unchanged in the relaxation-time approximation.", "Our own correction for the longest sound waves, which phono3py's mesh samples poorly, gives 15% of the conductivity.", "The grains' walls are taken to scatter every phonon. The conductivity in grains includes 0.30 W/(m K) of tunnelling, which was calculated again with the walls' scattering added to the modes' widths. The values by axis within one grain include tunnelling.", "Tunnelling isn't calculated again for the mean values without four-phonon scattering and with one isotope of each element, but is held at 0.30 W/(m K).", "By the fitted force constants, the lowest optical mode at Γ is 35 cm⁻¹, moving the atoms mostly along c, with 59% of its kinetic energy on Pr, 29% on O and 12% on S; and the lowest mode of the waves that double the cell, at q = (0, 1/2, 0), is 23 cm⁻¹, moving the atoms mostly along c, with 57% of its kinetic energy on Pr, 30% on O and 12% on S. Under 40 cm⁻¹ the fit can be off by tens of cm⁻¹, and can hide a weak instability. A mode can be low because its atoms are heavy, so these shares needn't show which atom is held most loosely.", "A separate calculation of its harmonic spectrum, by frozen waves, found no imaginary mode at its own wavevectors."]}, "run_times": {"this_property": ["Drawing of randomly displaced supercells: 3 s on 4 vCPUs (AMD EPYC).", "Our DFT code, r²SCAN single point, 72 runs: from 8 s (96 atoms, 3 k-points) to 45 s (160 atoms, 6 k-points) on 16 vCPUs, summing to 18 min.", "Our DFT code, r²SCAN single point, 2 runs (96 atoms, 2 k-points): 21 s each on 4 vCPUs (AMD EPYC).", "Our DFT code, r²SCAN DFPT permittivity and Born charges with their ground state (32 atoms, 24 k-points): 1.8 min on 16 vCPUs (AMD EPYC).", "phono3py and our own script, phonon Boltzmann transport with three-phonon scattering and randomly sampled four-phonon processes, after a fit of force constants to given forces (32 atoms, 189 three-phonon q-points): 63 min on 16 vCPUs (AMD EPYC).", "Together these used 22 vCPU-hours."]}}